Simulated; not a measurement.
{"formula": "Bi2TeO6", "space_group": "P2_1/c", "property": "point defect", "of": {"defect": "Gd on Bi's site"}, "method": {"name": "r²SCAN supercell at one k-point, searched from several starting structures in PBEsol, relaxed in VASP, given its energies by single points in our DFT code, corrected for its size, and set against HSE06's band edges, with the 4f electrons of Gd held in the core, as many as Gd³⁺ has, but only in VASP", "program": "VASP 6.6.1 for the supercells' structures, with our DFT code for their energies, our DFT code for the band edges and the permittivity, and pydefect 0.10.1 for the correction", "known_error": "This sort of defect wasn't checked systematically, but donors' levels deeper than 0.1 eV were 0.4 eV from measured ones on average, and anion vacancies' 0.6 eV; any level at which the 4f shell of Gd gains or loses an electron is missing, and so is any charge that needs one, and localised holes were up to 0.8 eV too deep; formation energies were 0.5 eV off for Schottky and Frenkel pairs, nearly all in halides, and a like calculation of neutral oxygen vacancies was 0.8 eV off. All those tests but the oxygen vacancies' had VASP's energies for the supercells, and not our DFT code's. The cells weren't relaxed again in our DFT code, which would usually change the energies only slightly. A capture's relaxation and emission peak are more sensitive to that."}, "notes": ["Charges from +2 to −2 were calculated, in a supercell of 72 atoms whose images lie 10.9 Å apart. There, at one mean-value k-point, away from Γ, VASP relaxed 19 defect structures with PBEsol, and then, with r²SCAN, the best at each charge that the defect held. A relaxation stops, often at its first step in the second functional, once it is predicted to gain under 4 meV more in the first or 8 meV in the second, and that gain is counted. One that runs out of steps may have up to 50 meV left. The size correction (after Kumagai and Oba) uses a static permittivity of 11.3 to 17.4 by axis.", "The remaining notes are on the crystal's structure and ground state.", "With spin–orbit coupling a gap in r²SCAN is usually too narrow, so it needn't be nearer the real one than the gap without."], "caution": "Some of these results are doubtful; see the notes after them.", "values": {"host_band_gap_eV": 4.92, "stable_charges": [1, 0, -2], "transition_levels": [{"charges": "+1/0", "above_valence_band_eV": 1.0, "below_conduction_band_eV": 3.91, "kind": "hole localised at the defect"}, {"charges": "0/-2", "above_valence_band_eV": 3.6, "below_conduction_band_eV": 1.32}], "formation_energy_with_fermi_level_at_valence_band_top_eV": {"+2": null, "+1": -0.05, "0": 0.95, "-1": 5.18, "-2": 8.15}, "formation_energy_with_fermi_level_in_mid_gap_eV": 0.95, "growth_for_these_energies": {"chemical_potentials_from_elements_at_0_K_eV": {"Gd": -10.17, "Bi": -3.51}, "in_equilibrium_with": ["solid TeO₃ from the Materials Project", "solid Bi₆Te₂O₁₅", "solid BiTeO₄ from the Materials Project", "solid Gd₂TeO₆ from the Materials Project"]}, "unpaired_electrons_outside_4f_shells": {"+1": 1, "0": 0, "-2": 0}, "capture_of_a_carrier": {"charge_before": 1, "captures": "electron", "zero_phonon_line_eV": 3.91, "relaxation_energy_eV": 1.11, "mean_phonon_energy_meV": 48, "huang_rhys_factor": 23.0, "classical_barrier_to_nonradiative_capture_eV": 1.76, "emission_peak_if_radiative_eV": 2.8, "emission_width_at_300_K_eV": 0.64}}, "structure": {"cell": {"a": 5.453, "b": 6.813, "c": 9.426, "beta": 123.48}, "sites": [["Bi", "4e", 0.2901, 0.1055, 0.7693], ["Te", "2a", 0, 0, 0], ["O", "4e", 0.1354, 0.0913, 0.2248], ["O", "4e", 0.2648, 0.7799, 0.0977], ["O", "4e", 0.3117, 0.1455, 0.0067]], "relaxed_in": "r²SCAN", "starting_structure": "a calculated one from the Open Quantum Materials Database"}, "ground_state": {"method": "r²SCAN", "program": "our DFT code", "energy_above_hull_meV_per_atom": 27, "magnetic_order": "none"}, "notes_on_the_results": {"notes": ["Aligned by the mean electrostatic potential, HSE06's valence-band top lies 0.60 eV below r²SCAN's, and its conduction-band bottom 0.28 eV above r²SCAN's, whose gap is 4.04 eV with the supercell's settings. These values leave out spin–orbit coupling, which narrows the ground state's gap by 0.40 eV. Unless it is said below, a deep level stays put while those edges move, so its depth changes by that edge's shift.", "The formation energies and levels are from single points in our DFT code with r²SCAN, at the same k-point, on the structures that VASP relaxed: the perfect cell's and the defect's at charges of +2, +1, 0, −1 and −2. The elements' energies are our DFT code's too, as the chemical potentials are. The structures, the spins, the orbitals that decide which states count, the trapped hole's binding and the relaxation that follows a capture are VASP's. So are r²SCAN's own gap and band edges above, and the energy by which the perfect crystal traps a carrier, which therefore compares only roughly with the energies here. In our DFT code, Gd's seven 4f electrons are in the valence, with their spins parallel to any others.", "At the level (+1/0) the hole is localised on a single O (one with 1 Gd and 1 Te neighbours). Its energy is taken from the orbital that it empties, in the distorted cell with that orbital filled, since r²SCAN would spread it out, and moves with the valence-band top from r²SCAN to HSE06. The level (0/−2) takes more than one electron at once (negative U), and there the charge −1 lies 0.63 eV higher.", "At a charge of 0, it has 6 O at 2.24 to 2.61 Å, where Bi had 4 O at 2.17 to 2.65 Å. At a charge of −2, it has 6 O at 2.17 to 2.60 Å, where Bi had 5 O at 2.17 to 2.71 Å, and one O atom has moved 1.2 Å towards the defect's site. At a charge of +1 the defect has the localised hole. 73% of its orbital is on one O, with 19% in all on two more O nearby. The first O's bond to Te, of 1.89 Å, lengthens by 0.07 Å, and its bond to Gd, of 2.25 Å, lengthens by 0.18 Å.", "At a charge of +2 it or the atoms near it can rearrange, but the best such structure that was found didn't come out stable: it has 6 O at 2.27 to 2.47 Å, where Bi had 3 O at 2.18 Å, and lies 0.8 Å off the site, and one O atom has moved 1.4 Å off its site, and two O have formed a bond of 1.54 Å.", "By these energies the crystal can't form from O₂ at 1000 K and 1 bar (−1.10 eV for O), so, of the growths that its competing phases allow, the one that needs the least of that gas is taken, whether or not it is the best. These energies put the crystal 3 meV per atom above its competing phases of other formulas, which is within the functional's error, so it is taken as level with them, which narrows the chemical potentials' range or fixes them.", "At a charge of +1 the defect can capture an electron from the conduction-band bottom, which frees 3.91 eV. The atoms then move, by 5.2 amu^½ Å in mass-weighted distance, and give 1.11 eV to phonons, so the emission peaks at 2.80 eV. Of that relaxation, 0.31 eV is the correction for the cell's size, mostly for the ions' polarisation beyond it. The motion and its forces are only those within the cell. By the forces that set off that motion, the phonons' mean energy is 48 meV, and so the Huang–Rhys factor is 23. That makes the band 0.55 eV wide at half its height in the cold, and 0.64 eV at 300 K. The two states' parabolas cross 1.8 eV up, which is the classical barrier to capture without light. Any error in HSE06's gap passes into these energies. Stiff modes rule the phonons' mean energy, so the Huang–Rhys factor is a lower bound. This isn't the light of a transition within Gd's own d or f shells, which wasn't calculated. The electron is taken from its band's edge, though by this method it first traps itself in this crystal, by 0.78 eV, which would lower the zero-phonon line by as much. In our tests in GaN, this method's emission peaks were 0.15 to 0.9 eV too low.", "At a charge of +2 at least one starting structure didn't settle, or rearranged the whole cell, and is left out. In VASP the 4f electrons of Gd are held in the core, so any band edge, level or trapping that they would bring is left out.", "By this method a hole also traps itself in the perfect crystal, by 0.76 eV, so no more than the rest of its depth binds it to the defect.", "With the Fermi level near enough to the valence-band top, or less than 0.84 eV below the conduction-band bottom, its energy is below zero, so it would form until it had pushed the Fermi level back.", "By this method, the last two electrons at a charge of −2 leave the spin as it was, and this Gd's bonds about as long. So they may be a pair that the perfect crystal would trap too, which wasn't calculated, and that charge may not be the defect's own. An electron that might trap itself beside it wasn't sought. Only the nearest neighbours are listed, so longer bonds may be left out. In such a compound of Bi, HSE06's gap may be too wide as well as too narrow, and the levels' depths err with it. The edges' error also passes into the formation energies of charged states, and of those with a shallow or localised carrier.", "With two or more holes, this defect may have a lower structure than the search found, since the atoms around it can then bond or move in more ways than were tried. So the values that this is likeliest to change aren't given, and the others are for the structures that were found.", "The remaining notes are on the crystal's structure and ground state.", "The crystal's relaxation moved far from the starting structure.", "The crystal lies 27 meV per atom above another structure of this formula, one from our own calculations in space group P2_1/c too but with its atoms arranged differently.", "Another structure of this formula, one from the Materials Project in space group Cmce, lies 19 meV per atom below the crystal.", "Without spin–orbit coupling, a wide gap in r²SCAN of an oxide of Bi is typically within about 10% of the measured edge of absorption."]}, "run_times": {"this_property": ["Our DFT code, r²SCAN single point (18 atoms, 36 k-points): 10 s on 4 vCPUs (AMD EPYC).", "Our DFT code, HSE06 single point with band energies (18 atoms, 24 k-points, bands at 3 k-points): 87 s on 16 vCPUs (AMD EPYC).", "Our DFT code, r²SCAN single point with band energies (18 atoms, 72 k-points, bands at 4 k-points): 21 s on 4 vCPUs (AMD EPYC).", "Our DFT code, r²SCAN DFPT Γ-point phonons, permittivity and Born charges with their ground state (18 atoms, 36 k-points, further k-points of its own for the field's response): 46 s on 16 vCPUs (AMD EPYC).", "pydefect, finite-size charge corrections, 25 runs: 2 to 4 s each on 4 vCPUs, summing to 61 s.", "Our DFT code, r²SCAN single point, 6 runs (72 atoms, 1 k-point): from 55 s to 2.2 min (spin-polarised, charged cell) on 4 vCPUs (Intel Xeon), summing to 11 min.", "Its runs, timed or not, include those on the perfect crystal, and any on an element, but not those behind its hull of competing phases."]}}